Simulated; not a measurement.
{"formula": "AlNbO4", "space_group": "C2/m", "property": "point defect", "of": {"defect": "Cl on O's site", "site": ["O", "4i", 0.1409, 0, 0.0265]}, "method": {"name": "HSE06 supercell at one k-point, with the atoms held where r²SCAN left them after a search in PBEsol, and corrected for its size", "program": "VASP 6.6.1, with our DFT code for the band gap and the permittivities, and pydefect 0.10.1 for the correction", "known_error": "Twenty donors' levels were 0.13 eV from measured ones on average, but the eight deeper than 0.1 eV were 0.3 off and the worst 1.2."}, "notes": ["Only the nearest neighbours are listed, so longer bonds may be left out.", "In such a compound of Nb, HSE06's gap may be too wide as well as too narrow, and the levels' depths err with it.", "The remaining notes are on the crystal's structure and ground state.", "In a wide-gap oxide of Ti, V, Nb, Ta, Mo or W, the gap in r²SCAN is typically 0 to 15% below the measured edge of absorption, by our tests."], "caution": "Some of these results are doubtful; see the notes after them.", "structure": {"cell": {"a": 12.135, "b": 3.766, "c": 6.482, "beta": 107.77}, "sites": [["Al", "4i", 0.2021, 0, 0.3235], ["Nb", "4i", 0.1047, 0, 0.7369], ["O", "4i", 0.0572, 0, 0.3624], ["O", "4i", 0.1409, 0, 0.0265], ["O", "4i", 0.2631, 0, 0.6418], ["O", "4i", 0.3575, 0, 0.2964]], "relaxed_in": "r²SCAN", "starting_structure": "a calculated one from the Materials Project"}, "values": {"host_band_gap_eV": 5.12, "stable_charges": [1, 0], "transition_levels": [{"charges": "+1/0", "above_valence_band_eV": 3.96, "below_conduction_band_eV": 1.16}]}, "ground_state": {"method": "r²SCAN", "program": "our DFT code", "energy_above_hull_meV_per_atom": 0, "magnetic_order": "none"}, "notes_on_the_results": {"notes": ["Charges from +1 to −1 were calculated, in a supercell of 96 atoms whose images lie 9.9 Å apart. There, at one mean-value k-point, away from Γ, VASP relaxed eleven defect structures with PBEsol, and then, with r²SCAN, the best at each charge that the defect held. A relaxation stops, often at its first step in the second functional, once it is predicted to gain under 4 meV more in the first or 8 meV in the second, and that gain is counted. One that runs out of steps may have up to 50 meV left. The size correction (after Kumagai and Oba) uses a static permittivity of 9.6 to 15.5 by axis. Of three sites it is on the one that is lowest at a charge of +1, by 0.22 and 1.43 eV in PBEsol. Its other charges were started only there, and on another site its levels may differ. Of the four sites that O has, only three were calculated.", "VASP then ran HSE06 on two of the defect's structures and on the perfect cell, with the atoms held. Those are the states that were stable in r²SCAN or might become so, and the hybrid hasn't tested any other charge. The valence-band top is the perfect cell's highest level, moved by r²SCAN's step from its k-point to the true top, and the gap of 5.1 eV is HSE06's by our DFT code.", "As the Fermi level rises through the gap, the defect's charge goes from +1 to 0. (+1/0) lies 3.96 eV above the valence-band top and 1.16 eV below the conduction-band bottom. No negative state was found to be stable in the gap.", "Counting from the valence-band top, the study from r²SCAN's energies, in the same gap, has (+1/0) at 4.03 eV.", "At a charge of +1, it has 1 Al at 2.21 Å, 1 Nb at 2.28 Å and 1 O at 2.51 Å, where O had 1 Nb at 1.79 Å, 1 Al at 1.84 Å and 1 O at 2.67 Å, and lies 0.5 Å off the site. At a charge of 0, with one unpaired electron and 77% of the atoms' spin on one Nb, it has 1 Al at 2.23 Å, 1 Nb at 2.33 Å and 2 O at 2.58 to 2.69 Å, where O had 1 Nb at 1.79 Å, 1 Al at 1.84 Å and 2 O at 2.67 to 2.83 Å, and lies 0.8 Å off the site.", "At a charge of +1, HSE06 leaves a force of 0.7 eV/Å, net of any in the perfect cell, on an atom, so that state might gain up to some tenths of an eV by relaxing."]}, "run_times": {"this_property": ["Our DFT code, r²SCAN single point (12 atoms, 72 k-points): 6 s on 4 vCPUs (AMD EPYC).", "Our DFT code, HSE06 single point with band energies (12 atoms, 36 k-points, bands at 6 k-points): 28 s on 16 vCPUs (AMD EPYC).", "Our DFT code, r²SCAN single point with band energies (12 atoms, 128 k-points, bands at 4 k-points): 8 s on 4 vCPUs (AMD EPYC).", "Our DFT code, r²SCAN DFPT Γ-point phonons, permittivity and Born charges with their ground state (12 atoms, 72 k-points, further k-points of its own for the field's response): 14 s on 16 vCPUs (AMD EPYC).", "pydefect, finite-size charge corrections, 11 runs: 2 to 3 s each on 4 vCPUs (Intel Xeon), summing to 23 s.", "Its runs, timed or not, include those on the perfect crystal, and the semilocal search for the defect's structures."]}}